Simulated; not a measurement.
{"formula": "Ba2LaFe3O9", "space_group": "P-3m1", "property": "electronic permittivity and Born charges", "method": {"name": "HSE06 perturbation theory, with the ions held, on the structure from r²SCAN+U (U = 2.5 eV on Fe), in its magnetic order and averaged over that order's domains", "program": "dft", "known_error": "In our tests of HSE06 on 15 magnetic insulators, beside four in which it gave no value or didn't finish, the electronic permittivity was typically 6% from the measured one, and no crystal's mean error was much over 10%, except in two compounds of Eu, whose values were 20 and 51% too high."}, "notes": ["The indices and the reflectance, at normal incidence, hold well below the gap and above the vibrations, and the polarisability is by Clausius and Mossotti's relation. A single permittivity is a mean over directions, and the single index and the reflectance follow from the mean electronic permittivity. The principal indices are listed lowest first, and the birefringence is their spread.", "Tensors have x along a and y in the plane of a and b, and a Born tensor is that of the atom at its site's listed position, with a row for each direction of the field. An element's sites are numbered in the structure's order.", "The structure's stability wasn't tested in HSE06.", "The remaining notes are on the crystal's structure and ground state.", "In our tests on oxides, the gap in r²SCAN with a U missed measured ones by 0.5 eV on average, and was about as often too wide as too narrow.", "r²SCAN+U can choose the wrong magnetic order, or give one to a crystal that really has none."], "caution": "Some of these results are doubtful; see the notes after them.", "structure": {"cell": {"a": 5.577, "c": 6.817}, "sites": [["Ba", "2d", "1/3", "2/3", 0.3364], ["La", "1a", 0, 0, 0], ["Fe", "1b", 0, 0, 0.5], ["Fe", "2d", "1/3", "2/3", 0.8317], ["O", "3e", 0.5, 0, 0], ["O", "6i", 0.1639, 0.8361, 0.681]], "relaxed_in": "r²SCAN+U (U = 2.5 eV on Fe)", "starting_structure": "a calculated one from the Materials Project"}, "values": {"electronic_permittivity": 14.4, "refractive_index": 3.79, "principal_refractive_indices": [3.086, 4.101, 4.101], "birefringence": 1.015, "reflectance_below_the_gap": 0.34, "electronic_polarisability_Å3_per_formula_unit": 35.8, "electronic_permittivity_tensor": [[16.8, 0, 0], [0, 16.8, 0], [0, 0, 9.52]], "born_charges_e": [{"site": "Ba", "mean": 2.74, "tensor": [[2.59, 0, 0], [0, 2.59, 0], [0, 0, 3.03]]}, {"site": "La", "mean": 4.35, "tensor": [[4.92, 0, 0], [0, 4.92, 0], [0, 0, 3.22]]}, {"site": "Fe1", "mean": 6.17, "tensor": [[5.87, 0, 0], [0, 5.87, 0], [0, 0, 6.79]]}, {"site": "Fe2", "mean": 4.08, "tensor": [[4.35, 0, 0], [0, 4.35, 0], [0, 0, 3.54]]}, {"site": "O1", "mean": -1.99, "tensor": [[-1.19, 0, 0], [0, -3.32, -1.37], [0, -0.35, -1.44]]}, {"site": "O2", "mean": -3.03, "tensor": [[-3.56, 1.0, -0.97], [1.0, -2.41, 0.56], [-1.42, 0.82, -3.14]]}]}, "ground_state": {"method": "r²SCAN+U", "program": "dft", "energy_above_hull_meV_per_atom": 19, "magnetic_order": "antiferromagnetic"}, "notes_on_the_results": {"notes": ["Those differ slightly, which adds to the error of any difference between the runs, and can by itself fail a check.", "The field's first k-mesh was too coarse, so HSE06's response is from a finer one.", "Where the gap without exact exchange is narrow or closed, as it is here, HSE06's electronic permittivity can be far off.", "The remaining notes are on the crystal's structure and ground state.", "In its magnetic order, a distortion shifts atoms by up to 0.05 Å, which is averaged out in the structure that is given."]}, "run_times": {"this_property": ["HSE06 single point (30 atoms, 36 k-points, spin-polarised): 11 min on 16 vCPUs (AMD EPYC).", "HSE06 DFPT permittivity and Born charges with their ground state (30 atoms, 36 k-points, spin-polarised): 63 min on 32 vCPUs (AMD EPYC).", "PBEsol+U single point, 6 runs (30 atoms, 36 k-points, spin-polarised): 24 to 87 s each on 4 vCPUs (AMD EPYC), summing to 5.7 min.", "PBEsol+U single point (30 atoms, 144 k-points, spin-polarised): 26 s on 16 vCPUs (AMD EPYC).", "PBEsol+U search for the lowest filling of the orbitals (30 atoms, 9 k-points, spin-polarised, light settings): 23 s on 4 vCPUs (AMD EPYC).", "PBEsol+U single point with band energies, 3 runs (30 atoms, 144 k-points, spin-polarised): from 30 s (bands at 21 k-points) to 49 s (bands at 57 k-points) on 16 vCPUs (AMD EPYC), summing to 2.1 min.", "HSE06 DFPT permittivity and Born charges with their ground state (30 atoms, 144 k-points, further k-points of its own for the field's response, spin-polarised): 2.0 h on 32 vCPUs (Intel Xeon).", "Together these used 101 vCPU-hours."]}}